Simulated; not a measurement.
{"material": "amorphous Hf₀.₇B₀.₃O₁.₈₅ on monolayer MoS₂", "family": "amorphous insulators on monolayer channels", "design": {"channel": "MoS2", "host": "Hf", "guest": "B", "share": 0.3, "nitrogen": 0}, "what": "one periodic stack of amorphous Hf₀.₇B₀.₃O₁.₈₅ and monolayer MoS₂, with two interfaces", "formula": "Hf28Mo12B12H8O78S24", "method": "A stack is periodic, with one perfect trigonal prismatic sheet of 12 formula units between the two faces of a film of the insulator. The film was melted and quenched alone by the learned potential PET-MAD, with every mass set to 25 u, and four hydrogens on each face, which extra anions balance (two H₂O in an oxide). Restraints kept it within 21 Å, the anions apart, and each hydrogen on an anion near its face. That potential, with D3's dispersion, laid the sheet on the film and set the stack's height. Then r²SCAN+rVV10 relaxed its atoms for up to about eight steps at Γ, and r²SCAN at one other k-point lined up the sheet and the film's middle by the potentials at their atoms. The insulator's edges are medians over 6 cells of the glass alone, which PET-MAD quenched and r²SCAN relaxed. They are from PBE0 with 1/ε∞ of exact exchange, in one snapshot of PET-MAD's zero-point and 300 K vibrations. The sheet is cut from the 2H crystal, as r²SCAN+rVV10 relaxes that. Its edges are the free sheet's in HSE06, each moved as spin–orbit coupling moves r²SCAN's. The code is our DFT code, but for the crystal, the spin–orbit shifts and the glass's ε∞, which are VASP's.", "check_against_measurements": {"summary": "This method failed its check, against 20 barriers for holes by photoemission on MoS₂ and WS₂ of one or more layers. A change of insulator was 1.31 eV off (root mean square), where 0.5 was allowed and predicting no change gives 1.28. The values were 1.0 eV off, and the worst, one each of TiO₂ and ZnO, 2.5 eV. Three changes of channel on silica were 0.95 eV off, against 0.57. Six conduction edges by internal photoemission were from 0.4 eV too low to 1.4 eV too high. These figures are from before hydrogen was tethered to the anions in the melt. The channel's gap, which the barrier for electrons subtracts, is unchecked, as are the density, the permittivity and the bonds.", "properties": {}}, "caveats": ["The barriers rest on the dipoles of the film's faces, which the potential and the assumed amount of hydrogen set, and the standard errors leave that out. The potential feels no long-range field, and nothing keeps a film unpolarised. So a stack's barriers are for the film's middle, between faces whose own can differ by 2 eV. An insulator that is grown on a sheet may meet it quite differently, and its screening of the sheet's gap isn't included.", "A stack has a gap if r²SCAN gives it over 0.3 eV at its one k-point. The others are averaged in, and the mean is unsound if they are the majority.", "By our own rule, a cell is partly crystallised if its cations' strongest Bragg peak is over half a perfect crystal's. Glassy ones have 0.15 to 0.4 of it, and some lie between.", "The hybrid's gaps of these glasses can miss those of real films by about 2 eV either way. Silica's is 9.9 eV against a measured 8.9 (Afanas'ev and Stesmans, 2000).", "The quick quench leaves defects in some films, such as molecules of water, or silicon with under four anions."], "against_photoemission": "This very pair wasn't compared. In the check's HfO₂ on multilayer MoS₂, the barrier for holes is 0.19 eV above the median of 2 series of measurements (whose values span 0.2 eV). This design may miss by another amount.", "this_stack": {"electron_barrier_ev": 2.323, "hole_barrier_ev": 2.404, "r2scan_gap_at_one_k_point_ev": 2.125}, "mean_of_all_stacks": {"electron_barrier_ev": 2.389, "hole_barrier_ev": 2.337, "percent_with_a_gap": 100.0}, "partly_crystallised": false, "strongest_bragg_peak_of_the_cations": 0.266, "closest_pair_across_without_hydrogen": {"atoms": "S–O", "angstrom": 3.07}, "hydrogens_on_no_anion": 0, "oxygens_with_two_or_more_hydrogens": 0, "quench_ps": 13.8, "structure_from_learned_potential": {"lattice_angstrom": [[11.0, 0.0, 0.0], [-5.5, 9.526, 0.0], [0.0, 0.0, 24.866]], "sites_fractional": [["Mo", 0.1505, 0.6658, 0.0627], ["S", 0.8186, 0.334, 0.9997], ["S", 0.8189, 0.3334, 0.1249], ["Mo", 0.3176, 0.9992, 0.0624], ["S", 0.9847, 0.6667, 0.0002], ["S", 0.9838, 0.6661, 0.125], ["Mo", 0.1514, 0.1663, 0.0614], ["S", 0.819, 0.8334, 0.9999], ["S", 0.8175, 0.8337, 0.1248], ["Mo", 0.3172, 0.5004, 0.0606], ["S", 0.9844, 0.1669, 0.9993], ["S", 0.9853, 0.1673, 0.1245], ["Mo", 0.4849, 0.8329, 0.0623], ["S", 0.15, 0.5006, 0.9992], ["S", 0.1521, 0.4997, 0.1243], ["Mo", 0.485, 0.3336, 0.0616], ["S", 0.1512, 0.9984, 0.9996], ["S", 0.1517, 0.0011, 0.1248], ["Mo", 0.6511, 0.6662, 0.0621], ["S", 0.3184, 0.333, 0.9985], ["S", 0.3172, 0.3357, 0.1228], ["Mo", 0.818, 0.0001, 0.0622], ["S", 0.4857, 0.6676, 0.999], ["S", 0.4824, 0.6644, 0.1238], ["Mo", 0.6529, 0.167, 0.0621], ["S", 0.3172, 0.8319, 0.0006], ["S", 0.3184, 0.8334, 0.1251], ["Mo", 0.8184, 0.4996, 0.0624], ["S", 0.4852, 0.166, 0.9998], ["S", 0.4859, 0.1669, 0.124], ["Mo", 0.985, 0.8329, 0.0626], ["S", 0.6526, 0.5003, 0.9996], ["S", 0.6508, 0.4995, 0.1247], ["Mo", 0.9849, 0.3339, 0.062], ["S", 0.6517, 0.0003, 0.9996], ["S", 0.6516, 0.0, 0.1247], ["O", 0.7391, 0.5021, 0.4077], ["Hf", 0.8296, 0.5267, 0.5879], ["O", 0.4476, 0.3404, 0.3637], ["Hf", 0.9514, 0.1259, 0.4446], ["O", 0.8462, 0.1946, 0.4835], ["Hf", 0.4795, 0.8384, 0.7194], ["O", 0.9828, 0.0513, 0.5256], ["O", 0.3013, 0.0382, 0.2694], ["O", 0.1251, 0.3434, 0.4454], ["O", 0.8005, 0.0369, 0.3859], ["Hf", 0.6919, 0.8119, 0.399], ["O", 0.0059, 0.9656, 0.3129], ["O", 0.4999, 0.0311, 0.3335], ["O", 0.3373, 0.0987, 0.7408], ["O", 0.1122, 0.7826, 0.2472], ["O", 0.4873, 0.9842, 0.6662], ["Hf", 0.9164, 0.3932, 0.6922], ["Hf", 0.6526, 0.1475, 0.6239], ["Hf", 0.3498, 0.2803, 0.7714], ["O", 0.0861, 0.4581, 0.7385], ["O", 0.1065, 0.7848, 0.3511], ["O", 0.1873, 0.3427, 0.5679], ["O", 0.7395, 0.6402, 0.5585], ["B", 0.1343, 0.4173, 0.593], ["O", 0.5194, 0.2197, 0.6317], ["O", 0.1547, 0.5371, 0.5717], ["B", 0.0986, 0.0949, 0.3299], ["Hf", 0.2649, 0.504, 0.7049], ["Hf", 0.4433, 0.6432, 0.3001], ["Hf", 0.4475, 0.3667, 0.6335], ["Hf", 0.8835, 0.8083, 0.5047], ["Hf", 0.1031, 0.1816, 0.639], ["O", 0.4909, 0.4962, 0.2683], ["O", 0.3389, 0.7438, 0.2826], ["Hf", 0.3382, 0.0454, 0.6668], ["O", 0.6185, 0.0864, 0.552], ["B", 0.0731, 0.024, 0.8092], ["O", 0.3819, 0.9572, 0.8851], ["O", 0.9296, 0.9692, 0.8047], ["O", 0.4842, 0.4363, 0.5576], ["O", 0.1214, 0.9079, 0.4993], ["O", 0.7617, 0.4161, 0.7237], ["O", 0.3269, 0.8193, 0.4051], ["O", 0.2678, 0.1599, 0.622], ["O", 0.2532, 0.837, 0.5554], ["B", 0.6432, 0.8814, 0.2636], ["Hf", 0.2846, 0.3572, 0.385], ["B", 0.8343, 0.6449, 0.4089], ["Hf", 0.4969, 0.1887, 0.3818], ["O", 0.0048, 0.4604, 0.4085], ["O", 0.265, 0.3169, 0.6967], ["O", 0.7101, 0.0183, 0.2519], ["O", 0.0982, 0.1587, 0.3784], ["O", 0.4966, 0.0228, 0.4494], ["O", 0.1265, 0.939, 0.8228], ["B", 0.6632, 0.4349, 0.6995], ["O", 0.8939, 0.0851, 0.6089], ["O", 0.0049, 0.046, 0.6948], ["O", 0.6823, 0.4979, 0.6479], ["B", 0.8762, 0.0106, 0.5625], ["O", 0.3669, 0.8723, 0.7696], ["O", 0.8138, 0.3429, 0.6158], ["Hf", 0.5964, 0.6924, 0.5946], ["Hf", 0.8476, 0.4002, 0.3561], ["Hf", 0.5948, 0.4667, 0.4868], ["O", 0.1756, 0.8639, 0.6599], ["O", 0.6361, 0.3219, 0.321], ["O", 0.3075, 0.6867, 0.6694], ["Hf", 0.8047, 0.995, 0.6976], ["B", 0.1335, 0.8269, 0.5381], ["Hf", 0.6454, 0.5108, 0.3231], ["O", 0.4016, 0.4492, 0.4567], ["O", 0.7603, 0.677, 0.2606], ["O", 0.4396, 0.2093, 0.8293], ["O", 0.2742, 0.4877, 0.3385], ["O", 0.0852, 0.3704, 0.6448], ["B", 0.4799, 0.5997, 0.7962], ["O", 0.1594, 0.1641, 0.7998], ["O", 0.8698, 0.271, 0.3108], ["O", 0.6203, 0.8546, 0.3216], ["O", 0.8644, 0.555, 0.3091], ["O", 0.5275, 0.2716, 0.459], ["O", 0.9844, 0.5761, 0.6489], ["O", 0.2071, 0.5774, 0.4652], ["O", 0.6473, 0.8402, 0.6547], ["O", 0.6643, 0.923, 0.7556], ["B", 0.4594, 0.8922, 0.4304], ["O", 0.7661, 0.8773, 0.5547], ["O", 0.5277, 0.3851, 0.7167], ["O", 0.5575, 0.6215, 0.3609], ["O", 0.5834, 0.7625, 0.2349], ["O", 0.4572, 0.6773, 0.5443], ["Hf", 0.9553, 0.7655, 0.2959], ["Hf", 0.2993, 0.8817, 0.3114], ["O", 0.4214, 0.6415, 0.7546], ["O", 0.6944, 0.6772, 0.4623], ["Hf", 0.3064, 0.5077, 0.5112], ["O", 0.4453, 0.5481, 0.647], ["O", 0.6006, 0.6943, 0.8201], ["Hf", 0.669, 0.1991, 0.4849], ["O", 0.7033, 0.2239, 0.3992], ["O", 0.367, 0.2527, 0.2267], ["B", 0.2907, 0.1526, 0.2651], ["O", 0.2839, 0.0409, 0.3884], ["O", 0.2113, 0.1883, 0.2979], ["O", 0.5409, 0.8323, 0.4332], ["O", 0.947, 0.7079, 0.4435], ["O", 0.7984, 0.1718, 0.6901], ["O", 0.4067, 0.4611, 0.8073], ["O", 0.7368, 0.4076, 0.5219], ["O", 0.8196, 0.7193, 0.3659], ["Hf", 0.1751, 0.8611, 0.4237], ["Hf", 0.3245, 0.9885, 0.8166], ["Hf", 0.7079, 0.0878, 0.3279], ["O", 0.0038, 0.7215, 0.5595], ["Hf", 0.1759, 0.7105, 0.6207], ["O", 0.8851, 0.9169, 0.4409], ["B", 0.1069, 0.4638, 0.4381], ["H", 0.7004, 0.7084, 0.2428], ["H", 0.4335, 0.4065, 0.2491], ["H", 0.1071, 0.704, 0.2282], ["H", 0.4288, 0.2299, 0.2072], ["H", 0.6355, 0.7879, 0.8045], ["H", 0.4697, 0.2484, 0.8647], ["H", 0.8795, 0.8736, 0.8173], ["H", 0.4103, 0.9217, 0.9147]]}, "structure_after_r2scan": {"lattice_angstrom": [[11.0, 0.0, 0.0], [-5.5, 9.526, 0.0], [0.0, 0.0, 24.866]], "sites_fractional": [["Mo", 0.0908, 0.6067, 0.0683], ["S", 0.7581, 0.2737, 0.0053], ["S", 0.7573, 0.2729, 0.1311], ["Mo", 0.2573, 0.9399, 0.0683], ["S", 0.9245, 0.6069, 0.0055], ["S", 0.9243, 0.6068, 0.1314], ["Mo", 0.0906, 0.1066, 0.0678], ["S", 0.7579, 0.7735, 0.0054], ["S", 0.7579, 0.7738, 0.1307], ["Mo", 0.2575, 0.4403, 0.0676], ["S", 0.924, 0.1069, 0.0053], ["S", 0.9242, 0.1066, 0.131], ["Mo", 0.4247, 0.7733, 0.0679], ["S", 0.0903, 0.4402, 0.0053], ["S", 0.0915, 0.4402, 0.131], ["Mo", 0.4241, 0.2738, 0.0679], ["S", 0.091, 0.9397, 0.0053], ["S", 0.0909, 0.9407, 0.1312], ["Mo", 0.5909, 0.607, 0.0681], ["S", 0.2574, 0.2733, 0.0049], ["S", 0.2565, 0.2737, 0.1302], ["Mo", 0.7574, 0.9402, 0.0681], ["S", 0.4247, 0.6069, 0.005], ["S", 0.4236, 0.6061, 0.1309], ["Mo", 0.5914, 0.1066, 0.0678], ["S", 0.2575, 0.7733, 0.0056], ["S", 0.2586, 0.7735, 0.131], ["Mo", 0.7579, 0.4402, 0.0681], ["S", 0.424, 0.1066, 0.0053], ["S", 0.4251, 0.1067, 0.1305], ["Mo", 0.9245, 0.7735, 0.0682], ["S", 0.5912, 0.4404, 0.0053], ["S", 0.5915, 0.4407, 0.1307], ["Mo", 0.9243, 0.2734, 0.0683], ["S", 0.5912, 0.94, 0.0049], ["S", 0.5904, 0.9398, 0.1305], ["O", 0.7784, 0.5498, 0.4084], ["Hf", 0.855, 0.547, 0.59], ["O", 0.4933, 0.3818, 0.3628], ["Hf", 0.9619, 0.1668, 0.4318], ["O", 0.8784, 0.2282, 0.4858], ["Hf", 0.4934, 0.8392, 0.7142], ["O", 0.9945, 0.0297, 0.5668], ["O", 0.3091, 0.0471, 0.2686], ["O", 0.1568, 0.362, 0.4435], ["O", 0.8094, 0.0561, 0.3798], ["Hf", 0.7082, 0.841, 0.4016], ["O", 0.0182, 0.0064, 0.297], ["O", 0.517, 0.0645, 0.3313], ["O", 0.3464, 0.1031, 0.7346], ["O", 0.1352, 0.7904, 0.2538], ["O", 0.5183, 0.9901, 0.6599], ["Hf", 0.9385, 0.4066, 0.692], ["Hf", 0.6881, 0.1573, 0.6214], ["Hf", 0.361, 0.2822, 0.7663], ["O", 0.1107, 0.4664, 0.7342], ["O", 0.1387, 0.8637, 0.3539], ["O", 0.2049, 0.3431, 0.5607], ["O", 0.7679, 0.6683, 0.5611], ["B", 0.1464, 0.413, 0.5868], ["O", 0.5518, 0.2334, 0.636], ["O", 0.1616, 0.53, 0.5635], ["B", 0.1127, 0.1262, 0.3203], ["Hf", 0.2833, 0.5041, 0.6978], ["Hf", 0.4616, 0.6571, 0.3027], ["Hf", 0.4739, 0.3727, 0.6334], ["Hf", 0.9079, 0.8417, 0.512], ["Hf", 0.1238, 0.1755, 0.6259], ["O", 0.5214, 0.5209, 0.2698], ["O", 0.3443, 0.7462, 0.2904], ["Hf", 0.3714, 0.0536, 0.6622], ["O", 0.6311, 0.1166, 0.5485], ["B", 0.0675, 0.0255, 0.7875], ["O", 0.3135, 0.9027, 0.8744], ["O", 0.9215, 0.9803, 0.7789], ["O", 0.5202, 0.4584, 0.559], ["O", 0.145, 0.9462, 0.5062], ["O", 0.7947, 0.4445, 0.7247], ["O", 0.3441, 0.869, 0.4022], ["O", 0.2997, 0.1687, 0.6174], ["O", 0.2649, 0.8273, 0.5381], ["B", 0.6473, 0.897, 0.2616], ["Hf", 0.3093, 0.3533, 0.3857], ["B", 0.8701, 0.694, 0.4094], ["Hf", 0.5333, 0.2269, 0.3825], ["O", 0.0373, 0.4718, 0.4031], ["O", 0.2891, 0.3197, 0.6915], ["O", 0.7123, 0.0339, 0.2469], ["O", 0.1012, 0.1806, 0.3689], ["O", 0.5245, 0.0627, 0.4457], ["O", 0.1023, 0.9264, 0.7993], ["B", 0.6889, 0.4518, 0.701], ["O", 0.8425, 0.0886, 0.6133], ["O", 0.0156, 0.0522, 0.6823], ["O", 0.7059, 0.5149, 0.6492], ["B", 0.8586, 0.0058, 0.5769], ["O", 0.3636, 0.8741, 0.7558], ["O", 0.8345, 0.3593, 0.6163], ["Hf", 0.6112, 0.6994, 0.5963], ["Hf", 0.8796, 0.4294, 0.353], ["Hf", 0.6282, 0.5018, 0.4868], ["O", 0.2118, 0.8785, 0.6429], ["O", 0.675, 0.3575, 0.3201], ["O", 0.3271, 0.6865, 0.6603], ["Hf", 0.8216, 0.0108, 0.7031], ["B", 0.1511, 0.8411, 0.5342], ["Hf", 0.6802, 0.5466, 0.3246], ["O", 0.4313, 0.4649, 0.4566], ["O", 0.7873, 0.7081, 0.2618], ["O", 0.4162, 0.1834, 0.8284], ["O", 0.3052, 0.4921, 0.3425], ["O", 0.0999, 0.3647, 0.6384], ["B", 0.477, 0.5999, 0.7947], ["O", 0.1589, 0.1646, 0.7861], ["O", 0.8924, 0.2943, 0.3071], ["O", 0.6306, 0.8787, 0.3196], ["O", 0.9028, 0.5986, 0.3137], ["O", 0.5684, 0.3117, 0.458], ["O", 0.0177, 0.5914, 0.6445], ["O", 0.2488, 0.6019, 0.4561], ["O", 0.667, 0.8381, 0.6607], ["O", 0.6644, 0.932, 0.7571], ["B", 0.4782, 0.9296, 0.4279], ["O", 0.7568, 0.89, 0.5524], ["O", 0.5522, 0.3954, 0.7188], ["O", 0.5904, 0.6566, 0.3619], ["O", 0.5881, 0.7759, 0.2345], ["O", 0.4673, 0.682, 0.5468], ["Hf", 0.9839, 0.8077, 0.296], ["Hf", 0.3179, 0.8976, 0.3129], ["O", 0.4279, 0.6442, 0.7513], ["O", 0.724, 0.7171, 0.4636], ["Hf", 0.326, 0.5199, 0.5078], ["O", 0.4647, 0.5516, 0.6471], ["O", 0.5895, 0.6951, 0.8233], ["Hf", 0.7024, 0.237, 0.4857], ["O", 0.7377, 0.2582, 0.3984], ["O", 0.415, 0.2752, 0.2319], ["B", 0.3205, 0.1724, 0.2658], ["O", 0.3127, 0.1229, 0.4029], ["O", 0.2456, 0.2158, 0.2982], ["O", 0.5511, 0.8605, 0.4301], ["O", 0.9809, 0.7626, 0.4445], ["O", 0.8204, 0.1928, 0.6988], ["O", 0.4067, 0.4597, 0.8031], ["O", 0.771, 0.4399, 0.5214], ["O", 0.8553, 0.771, 0.3674], ["Hf", 0.2074, 0.9297, 0.4279], ["Hf", 0.3005, 0.9694, 0.805], ["Hf", 0.7219, 0.1133, 0.3206], ["O", 0.0231, 0.7384, 0.5565], ["Hf", 0.2032, 0.7147, 0.6095], ["O", 0.9149, 0.9795, 0.4556], ["B", 0.1465, 0.4864, 0.4318], ["H", 0.7262, 0.7353, 0.243], ["H", 0.471, 0.4289, 0.2516], ["H", 0.1211, 0.7002, 0.2428], ["H", 0.4755, 0.2468, 0.2145], ["H", 0.6209, 0.7898, 0.8097], ["H", 0.4362, 0.2098, 0.8657], ["H", 0.859, 0.8956, 0.7983], ["H", 0.3192, 0.8713, 0.9098]]}, "definitions": "The barrier for holes is the channel's valence edge less the insulator's, and that for electrons is the insulator's conduction edge less the channel's. By our own rule, the glass's valence edge passes over one filled level for every 20 anions, which in oxides usually puts it 0.2 to 0.7 eV under the highest, and with nitrogen can put it further. Its conduction edge passes over up to as many empty levels that are spread over fewer than ten atoms.", "run_times": ["r²SCAN and HSE06 on the channel in our DFT code, 2 runs (3 to 12 atoms): 8 to 30 s each on 16 vCPUs (AMD EPYC, Intel Xeon).", "melt, quench and vibrations of the glass with PET-MAD, 6 runs (114 atoms): 2,538 to 2,713 s each on 4 vCPUs (AMD EPYC).", "r²SCAN relaxation of the glass in our DFT code, 6 runs (114 atoms): 170 to 969 s each on 16 vCPUs (AMD EPYC, Intel Xeon).", "levels of the glass in our DFT code, once with HSE06 and twice with dielectric-dependent PBE0, 6 runs (114 atoms): 505 to 909 s each on 16 vCPUs (AMD EPYC, Intel Xeon).", "melt and quench of the film with PET-MAD, 16 runs (126 atoms): 1,660 to 2,568 s each on 4 vCPUs (AMD EPYC).", "relaxation of the sheet on the film with PET-MAD and D3, 16 runs (162 atoms): 400 to 730 s each on 4 vCPUs (AMD EPYC).", "r²SCAN+rVV10 relaxation of the stack in our DFT code, 16 runs (162 atoms): 93 to 201 s each on 16 vCPUs (AMD EPYC, Intel Xeon)."]}